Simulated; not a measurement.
{"material": "amorphous Si₀.₉Ca₀.₁O₁.₉ on 4H-SiC", "family": "amorphous insulators on GaN and silicon carbide", "design": {"channel": "4H-SiC", "host": "Si", "guest": "Ca", "share": 0.1, "nitrogen": 0}, "what": "band alignment of amorphous Si₀.₉Ca₀.₁O₁.₉ on 4H-SiC(0001)", "method": "The line-up is the mean of 10 stacks in r²SCAN, and the insulator's edges are the median of 6 vibrating cells in dielectric-dependent PBE0. All were quenched with the learned potential PET-MAD. The channel's edges are HSE06's, with spin–orbit coupling. The code is our DFT code, but for the channel's lattice and spin–orbit shift and the permittivity, which are VASP's. The interfaces are abrupt, with no interlayer. A stack has a gap if r²SCAN gives it over 0.3 eV at its one k-point. The others are averaged in, and the barriers are unsound if they are the majority. The optical permittivity is from r²SCAN in VASP.", "check_against_measurements": {"summary": "Barriers for holes were compared with 18 photoemission values from three groups, mostly of simple oxides on GaN. A change of insulator within one group's values was 0.63 eV off, against 1.03 eV for predicting no change, but among the metal oxides alone it was hardly better than predicting no change. Barriers for electrons failed the same check (1.6 eV off, no better than no change), and oxynitrides, the interface's own dipole and the other properties are unchecked.", "properties": {"barrier for holes": {"bar": "missed, with an error in a change of 0.63 eV, where 0.5 was allowed and predicting no change gives 1.03", "least_change_taken_as_resolved": "0.65 eV"}}, "failed": {"barrier for electrons": "an error in a change of 1.63 eV, against a bar of 0.50 and 1.60 for predicting no change"}}, "known_limit": "Against 12 measured cases on GaN and SiC, ten of this method's conduction edges were within about 0.8 eV, as often high as low. MgO's was about 3 eV too low, and that of an oxide of Al and Ti 1.5 eV too high. So a change in the barrier for electrons between insulators was no better than predicting none.", "caveats": ["By our own rule, a cell is partly crystallised if its cations' strongest Bragg peak is over half a perfect crystal's. Glassy ones have 0.15 to 0.4 of it, and some lie between.", "The hybrid's gaps of these glasses can miss those of real films by about 2 eV either way. Silica's is 9.9 eV against a measured 8.9 (Afanas'ev and Stesmans, 2000), and MgO's barriers on GaN are 2.3 eV for holes and 0.1 for electrons, against a measured 1.2 and 2.8 (Supardan and colleagues, 2019)."], "against_photoemission": "This very pair wasn't compared. In the check's SiO₂ on 4H-SiC, the insulator's conduction edge over the channel's valence edge is 0.13 eV above one group's measured value, and the barrier for holes is 0.88 eV above one group's measured value. This design may miss by another amount.", "percent_of_stacks_with_a_gap": 90.0, "channel_gap_ev": 3.137, "values": {"electron_barrier_ev": 2.841, "hole_barrier_ev": 2.684, "insulator_gap_ev": 8.662, "density_g_cm3": 2.307, "optical_permittivity": 2.212}, "standard_errors_of_sampling": {"electron_barrier_ev": 0.263, "hole_barrier_ev": 0.276, "insulator_gap_ev": 0.093, "density_g_cm3": 0.049, "optical_permittivity": 0.027}, "partly_crystallised_but_counted_with_the_rest": {"stacks": "0 of 10", "cells_of_the_glass": "0 of 6"}, "definitions": "The barrier for holes is the channel's valence edge less the insulator's, and that for electrons is the insulator's conduction edge less the channel's. By our own rule, the glass's valence edge passes over one filled level for every 20 anions, which in oxides usually puts it 0.2 to 0.7 eV under the highest, and with nitrogen can put it further. Its conduction edge passes over up to as many empty levels that are spread over fewer than ten atoms.", "run_times": ["r²SCAN and HSE06 on the channel's crystal in our DFT code (8 atoms): 8 s on 16 vCPUs (Intel Xeon).", "melt, quench and vibrations of the glass with PET-MAD, 6 runs (116 atoms): 1,632 to 4,626 s each on 4 vCPUs (AMD EPYC, Intel Xeon).", "r²SCAN relaxation of the glass in our DFT code, 6 runs (116 atoms): 121 to 606 s each on 16 vCPUs (AMD EPYC, Intel Xeon).", "levels of the glass in our DFT code, once with HSE06 and twice with dielectric-dependent PBE0, 6 runs (116 atoms): 192 to 542 s each on 16 vCPUs (AMD EPYC, Intel Xeon).", "melt and quench of the insulator on the channel with PET-MAD, 10 runs (290 atoms): 1,148 to 2,183 s each on 16 vCPUs (AMD EPYC, Intel Xeon).", "r²SCAN relaxation of the stack in our DFT code, 10 runs (386 atoms): 177 to 336 s each on 16 vCPUs (AMD EPYC, Intel Xeon)."]}